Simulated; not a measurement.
{"formula": "BaWO4", "space_group": "I4_1/a", "property": "quasiparticle band gap", "method": {"name": "G₀W₀ from r²SCAN, without phonons or spin–orbit coupling, but for the values that name the coupling", "program": "dft", "known_error": "In our tests on 47 oxides of early transition metals, G₀W₀ from r²SCAN was nearly always too wide: by 0.3 eV on average against ten band gaps, and by 1.2 against 37 edges of absorption. With Ti, V or Cr that is probably partly because our basis is incomplete."}, "notes": ["For the gap with spin–orbit coupling, each band edge is moved as the coupling moves it in r²SCAN.", "Excitons absorb light below this gap: by some tens of meV in a covalent semiconductor, by up to several tenths of an eV in an oxide, and by 1 to 4 eV where molecular ions or separate groups, such as NO₂⁻ or VO₄³⁻, hold them.", "The DFT code gives the quasiparticle levels, and our own scripts extrapolate them in plane waves and k-points and interpolate them onto a denser mesh of k-points.", "Coordinates of k are in the reciprocal axes of the conventional cell."], "caution": "Some of these results are doubtful; see the notes after them.", "values": {"band_gap_eV": 7.34, "gap_type": "indirect, but nearly direct", "valence_top_at": "Γ", "conduction_bottom_at": "zone-boundary point k = (0, 0, 1)", "least_direct_gap_eV": 7.42, "least_direct_gap_at": "Γ", "numerical_error_eV": 0.07, "quasiparticle_weight_at_valence_top": 0.77, "quasiparticle_weight_at_conduction_bottom": 0.82, "gap_between_the_same_states_in_r²SCAN_eV": 5.25, "gap_between_the_same_states_with_bare_exchange_eV": 15.3, "band_gap_with_spin_orbit_eV": 7.29, "least_direct_gap_with_spin_orbit_eV": 7.37}, "structure": {"origin_choice": 2, "cell": {"a": 5.644, "c": 12.683}, "sites": [["Ba", "4a", 0, 0.25, 0.125], ["W", "4b", 0, 0.25, 0.625], ["O", "16f", 0.125, 0.0197, 0.7036]], "relaxed_in": "r²SCAN", "starting_structure": "a calculated one from the Materials Project"}, "ground_state": {"method": "r²SCAN", "program": "dft", "energy_above_hull_meV_per_atom": 0, "band_gap_eV": 5.25, "band_gap_with_spin_orbit_eV": 5.2, "magnetic_order": "none"}, "notes_on_the_results": {"notes": ["Other k-points, in another valley or along a flat band, lie so near an edge in energy that whether the gap is direct is too close to tell.", "On 36 k-points, with the screening and the empty bands cut off at 100 eV, G₀W₀'s gap is an unconverged 7.18 eV. Extrapolating the mesh, from 16 and 36 points, changes that by −0.01 eV. Extrapolating the basis, by runs with harder PAW files and cutoffs of up to 260 eV on a coarser mesh, and by a remainder that is fitted to higher cutoffs in small cells, changes it by +0.17 eV. The numerical error is about ±0.07 eV, mostly from the basis.", "The remaining notes are on the crystal's structure and ground state.", "The crystal's relaxation began in space group C2/c with 12 atoms in the primitive cell, and ended within 0.03 Å of the higher symmetry of space group I4_1/a."]}, "run_times": {"this_property": ["G₀W₀@r²SCAN quasiparticle energies with their ground state, 4 runs (12 atoms): from 98 s (4 k-points, 507 bands, 100 eV screening cutoff) to 7.0 min (4 k-points, 1,034 bands, 165 eV screening cutoff) on 4 vCPUs, summing to 14 min.", "G₀W₀@r²SCAN quasiparticle energies with their ground state, 2 runs (12 atoms): 3.8 min (36 k-points, 507 bands, 100 eV screening cutoff) and 5.0 min (4 k-points, 1,985 bands, 260 eV screening cutoff) on 16 vCPUs (AMD EPYC).", "r²SCAN single point with band energies, 2 runs (12 atoms, 45 k-points): 9 s (bands at 1 k-point) and 11 s (bands at 10 k-points) on 4 vCPUs (Intel Xeon).", "r²SCAN+SOC single point with band energies (12 atoms, 45 k-points, with a search for the band edges): 75 s on 16 vCPUs (AMD EPYC).", "Together these used 3.6 vCPU-hours."]}}